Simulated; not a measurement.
{"formula": "CaNi2(AsO4)2", "space_group": "R-3", "property": "infrared spectrum", "method": {"name": "r²SCAN+U (U = 2.4 eV on Ni), from the harmonic vibrations at Γ and the Born charges, with those charges from Berry phases, and with the electronic permittivity in HSE06", "program": "dft", "known_error": "In our tests of r²SCAN on 200 measured infrared and Raman lines of 41 crystals, half of the frequencies were within 1.6% and nine in ten within 7%, soft ones worst, but no intensity was compared with a measurement; none of those tests was on a magnet."}, "notes": ["In our tests HSE06's electronic permittivity was 5% below the measured one in MnO, and 7 to 25% below PBEsol+U's in four oxides.", "By symmetry, the optical modes are 6Ag + 6Eg, seen in Raman spectra alone; and 6Au + 6Eu, seen in infrared spectra alone.", "Only a few kinds of bond are examined in naming a mode's motion, so it may also stretch others.", "An imaginary frequency means that in r²SCAN+U the crystal would distort along that vibration.", "The magnetic order has less symmetry than the atoms, and the modes are averaged over its domains, so any splitting that it causes is left out.", "The lines are at their harmonic, transverse frequencies, and a negative one is imaginary. Stability away from Γ wasn't calculated. Intensities are areas, averaged over directions and for a mole of the formula as it's written. A relative one has the largest as 100, and is null where symmetry forbids the line. Brackets give the direction of the field that is absorbed. Only the main shares of the kinetic energy are given.", "The remaining notes are on the crystal's structure and ground state.", "In our tests on oxides of divalent Mn or Ni, the gap in r²SCAN with a U was mostly too narrow, by up to 1.8 eV.", "r²SCAN+U can choose the wrong magnetic order, or give one to a crystal that really has none."], "structure": {"cell": {"a": 4.922, "c": 21.393}, "sites": [["Ca", "3a", 0, 0, 0], ["Ni", "6c", 0, 0, 0.1713], ["As", "6c", 0, 0, 0.4179], ["O", "6c", 0, 0, 0.3407], ["O", "18f", 0.0133, 0.3277, 0.1099]], "relaxed_in": "r²SCAN+U (U = 2.4 eV on Ni)", "starting_structure": "a calculated one from the Open Quantum Materials Database"}, "values": {"infrared_active_lines": 12, "strongest_line_cm-1": null, "as_calculated_for_the_unstable_structure": {"strongest_line_cm-1": 754, "its_intensity_km_per_mol": 2295, "total_intensity_km_per_mol": 6815, "highest_polar_longitudinal_frequency_cm-1": 940, "lines": [{"frequency_cm-1": -96, "symmetry": "Eu (⊥ c)", "relative_intensity": 29, "raman_active": false, "kinetic_energy": "Ca 69%, O 30%"}, {"frequency_cm-1": 94, "symmetry": "Au (∥ c)", "relative_intensity": 16, "raman_active": false, "kinetic_energy": "Ca 86%"}, {"frequency_cm-1": 143, "symmetry": "Eu (⊥ c)", "relative_intensity": 0, "raman_active": false, "kinetic_energy": "O 66%, Ca 20%", "motion": "turns AsO₄ groups"}, {"frequency_cm-1": 151, "symmetry": "Eg", "relative_intensity": null, "raman_active": true, "kinetic_energy": "O 49%, As 47%", "motion": "shifts AsO₄ groups"}, {"frequency_cm-1": 182, "symmetry": "Ag", "relative_intensity": null, "raman_active": true, "kinetic_energy": "Ni 89%"}, {"frequency_cm-1": 197, "symmetry": "Eg", "relative_intensity": null, "raman_active": true, "kinetic_energy": "O 59%, Ni 26%, As 15%"}, {"frequency_cm-1": 207, "symmetry": "Ag", "relative_intensity": null, "raman_active": true, "kinetic_energy": "As 72%, O 27%", "motion": "shifts AsO₄ groups"}, {"frequency_cm-1": 266, "symmetry": "Eu (⊥ c)", "relative_intensity": 12, "raman_active": false, "kinetic_energy": "Ni 52%, O 30%, As 18%"}, {"frequency_cm-1": 272, "symmetry": "Au (∥ c)", "relative_intensity": 0, "raman_active": false, "kinetic_energy": "Ni 50%, As 36%"}, {"frequency_cm-1": 276, "symmetry": "Eg", "relative_intensity": null, "raman_active": true, "kinetic_energy": "Ni 60%, O 40%"}, {"frequency_cm-1": 375, "symmetry": "Eu (⊥ c)", "relative_intensity": 7, "raman_active": false, "kinetic_energy": "O 75%, As 21%", "motion": "bends AsO₄ groups"}, {"frequency_cm-1": 376, "symmetry": "Au (∥ c)", "relative_intensity": 25, "raman_active": false, "kinetic_energy": "O 69%, Ni 22%", "motion": "bends AsO₄ groups"}, {"frequency_cm-1": 378, "symmetry": "Eg", "relative_intensity": null, "raman_active": true, "kinetic_energy": "O 88%", "motion": "bends AsO₄ groups"}, {"frequency_cm-1": 406, "symmetry": "Ag", "relative_intensity": null, "raman_active": true, "kinetic_energy": "O 90%", "motion": "turns AsO₄ groups"}, {"frequency_cm-1": 447, "symmetry": "Au (∥ c)", "relative_intensity": 0, "raman_active": false, "kinetic_energy": "O 99%", "motion": "turns AsO₄ groups"}, {"frequency_cm-1": 448, "symmetry": "Ag", "relative_intensity": null, "raman_active": true, "kinetic_energy": "O 95%", "motion": "bends AsO₄ groups"}, {"frequency_cm-1": 452, "symmetry": "Eg", "relative_intensity": null, "raman_active": true, "kinetic_energy": "O 79%, As 18%", "motion": "bends AsO₄ groups"}, {"frequency_cm-1": 455, "symmetry": "Eu (⊥ c)", "relative_intensity": 55, "raman_active": false, "kinetic_energy": "O 86%", "motion": "bends AsO₄ groups"}, {"frequency_cm-1": 754, "symmetry": "Eu (⊥ c)", "relative_intensity": 100, "raman_active": false, "kinetic_energy": "O 84%, As 16%", "motion": "stretches As–O antisymmetrically"}, {"frequency_cm-1": 766, "symmetry": "Eg", "relative_intensity": null, "raman_active": true, "kinetic_energy": "O 85%", "motion": "stretches As–O antisymmetrically"}, {"frequency_cm-1": 770, "symmetry": "Au (∥ c)", "relative_intensity": 28, "raman_active": false, "kinetic_energy": "O 94%", "motion": "stretches As–O"}, {"frequency_cm-1": 810, "symmetry": "Ag", "relative_intensity": null, "raman_active": true, "kinetic_energy": "O 99%", "motion": "stretches As–O symmetrically"}, {"frequency_cm-1": 895, "symmetry": "Au (∥ c)", "relative_intensity": 23, "raman_active": false, "kinetic_energy": "O 85%", "motion": "stretches As–O"}, {"frequency_cm-1": 915, "symmetry": "Ag", "relative_intensity": null, "raman_active": true, "kinetic_energy": "O 79%, As 21%", "motion": "stretches As–O antisymmetrically"}]}}, "ground_state": {"method": "r²SCAN+U", "program": "dft", "energy_above_hull_meV_per_atom": 61, "magnetic_order": "antiferromagnetic"}, "notes_on_the_results": {"notes": ["No line or strength counts as a value, since the structure is unstable.", "The Born charges, as means over directions and each element's atoms, are 2.64 for Ca, 2.13 for Ni, 3.53 for As and −1.75 for O. A line's dipole needn't follow from the mean Born charges, since their principal values run from −2.62 to −1.27 for O."]}, "run_times": {"this_property": ["r²SCAN+U finite-difference Γ-point phonons with their ground state (26 atoms, 36 k-points, spin-polarised): 16 min on 16 vCPUs (Intel Xeon).", "r²SCAN+U single point with Berry-phase polarisation, 40 runs (26 atoms, 45 k-points, spin-polarised): 15 to 60 s each on 16 vCPUs, summing to 26 min.", "HSE06 single point (26 atoms, 12 k-points, spin-polarised): 41 s on 16 vCPUs (Intel Xeon).", "HSE06 DFPT permittivity and Born charges with their ground state (26 atoms, 12 k-points, further k-points of its own for the field's response, spin-polarised): 11 min on 32 vCPUs (Intel Xeon).", "Together these used 17 vCPU-hours."]}}